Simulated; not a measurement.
{"formula": "Sr9Cu2Zn4O14", "space_group": "C2/m", "property": "spin–orbit splittings at the band edges", "method": {"name": "r²SCAN with spin–orbit coupling", "program": "dft", "known_error": "In our tests on 11 semiconductors with no atom heavier than tellurium, r²SCAN's split-off energies were typically 5% under the measured ones (in Carrier and Wei, arXiv:cond-mat/0403409), while its gaps are usually too narrow, and its spin splittings have had only one test against measurement (Sakano et al., arXiv:1205.3005)."}, "notes": ["The bands, and so the gap, were made self-consistent with spin–orbit coupling, with no atom moved.", "The crystal has an inversion, which with time reversal keeps every level twofold, so no band's spins are split.", "The remaining notes are on the crystal's structure and ground state.", "r²SCAN binds monovalent Cu in oxides too weakly against divalent Cu and the metal, by about 0.1 eV for each Cu atom in our test against measurement. So it makes Cu₂O unstable against CuO and Cu, though the real one is stable.", "r²SCAN puts Cu's and Ag's filled d levels too high, so such a compound's gap is typically 0.8 to 1.5 eV too narrow, and can close."], "structure": {"cell": {"a": 22.109, "b": 3.614, "c": 11.298, "beta": 98.62}, "sites": [["Sr", "2a", 0, 0, 0], ["Sr", "4i", 0.0096, 0, 0.3087], ["Sr", "4i", 0.1866, 0, 0.3977], ["Sr", "4i", 0.1862, 0, 0.7251], ["Sr", "4i", 0.1934, 0, 0.0703], ["Cu", "4i", 0.3933, 0, 0.1238], ["Zn", "4i", 0.3899, 0, 0.7972], ["Zn", "4i", 0.3975, 0, 0.4616], ["O", "4i", 0.0811, 0, 0.5906], ["O", "4i", 0.0936, 0, 0.1437], ["O", "4i", 0.2974, 0, 0.7689], ["O", "4i", 0.3033, 0, 0.4297], ["O", "4i", 0.3095, 0, 0.0986], ["O", "4i", 0.4114, 0, 0.6355], ["O", "4i", 0.4748, 0, 0.1497]], "relaxed_in": "r²SCAN", "starting_structure": "a measured one from the Crystallography Open Database"}, "values": {"r²SCAN_gap_without_the_coupling_eV": 2.34, "r²SCAN_gap_with_the_coupling_eV": 2.32, "valence_top_at": "Γ", "conduction_bottom_at": "Γ", "valence_spin_splitting_meV": 0, "valence_spin_splitting_coefficient_α_eV_Å": 0, "conduction_spin_splitting_meV": 0, "conduction_spin_splitting_coefficient_α_eV_Å": 0}, "ground_state": {"method": "r²SCAN", "program": "dft", "energy_above_hull_meV_per_atom": 2, "magnetic_order": "none"}, "notes_on_the_results": {"notes": ["Without the coupling, neither edge is a threefold level that lies clear of the other bands, so no split-off energy is given."]}, "run_times": {"this_property": ["r²SCAN+SOC single point with band energies (29 atoms, 40 k-points, with a search for the band edges over many further k-points): 37 s on 16 vCPUs (AMD EPYC)."]}}